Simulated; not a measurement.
{"formula": "Sr2SnS4", "space_group": "Ama2", "property": "orbital make-up of the electronic states", "method": {"name": "r²SCAN+rVV10, with Löwdin's projections of the states", "program": "our DFT code", "known_error": "In our tests on 61 crystals, our DFT code and VASP agreed within 0.05 eV on a centre and 1 point on a share nine times in ten, but another choice of orbitals often changes a share by 10 to 60% of itself, and typically moves a centre by 0.1 eV, or by 0.3 for an early metal's d and 0.7 for a metal's p."}, "notes": ["Our DFT code projects the states on free atoms' orbitals, made orthogonal by Löwdin's method, and our own script averages over energy, so counts and shares are approximate.", "A shell's centre is the mean energy of the middle 80% of its filled states, over all its element's atoms, and its marks are the means around their 10% and 90% points. Its count includes its share of the bonds, so a formally empty shell has one too.", "Energies are from the valence-band top, and states are counted down to −17 eV. A shell may have gaps between its marks, so its centre is a mean and needn't be a level. Weight in a distant band can pull a mark far out, and the centre too.", "The shares of the highest filled and the lowest empty state are means over any states that are degenerate with them. Those within 0.3 eV can differ, since a flatter band nearby can outweigh that state.", "The rest of the states lies in shells that aren't named, such as most elements' outer s, or in no orbital, as between the atoms. At the lowest empty state it is so large that the named shells are a poor description. Most metals' empty p shells aren't projected on, so their neighbours' counts and shares take in part of that weight.", "The empty d shell of Sr is projected on for the shares, and not for the counts.", "The d shell of Sr is wide enough to take in part of the neighbours' states, so its weight in the filled states can be too high.", "These states are calculated without spin–orbit coupling, which would split Sn 5p.", "The remaining notes are on the crystal's structure and ground state.", "The gap in r²SCAN+rVV10 is typically 20 to 30% too narrow, by our tests."], "values": {"filled_shells": {"Sn 5s": {"electrons_per_atom": 1.2, "centre_eV": -7.79, "lower_mark_eV": -12.4, "upper_mark_eV": -5.4}, "Sn 5p": {"electrons_per_atom": 2.1, "centre_eV": null, "lower_mark_eV": null, "upper_mark_eV": -1.8}, "S 3p": {"electrons_per_atom": 5.0, "centre_eV": -1.4, "lower_mark_eV": -3.6, "upper_mark_eV": -0.3}}, "shares_within_0.3_eV_of_the_valence_band_top_percent": {"S 3p": 92, "Sr 4d": 5, "Sn 5p": 1, "the rest": 2}, "shares_within_0.3_eV_of_the_conduction_band_bottom_percent": {"S 3p": 39, "Sn 5s": 28, "Sr 4d": 11, "Sn 5p": 1, "the rest": 21}, "shares_of_the_highest_filled_state_percent": {"S 3p": 95, "Sr 4d": 3, "the rest": 2}, "shares_of_the_lowest_empty_state_percent": {"S 3p": 30, "Sn 5s": 21, "Sr 4d": 4, "the rest": 45}}, "structure": {"cell": {"a": 9.985, "b": 10.314, "c": 7.267}, "sites": [["Sr", "4a", 0, 0, 0], ["Sr", "4b", 0.25, 0.1912, 0.4606], ["Sn", "4b", 0.25, 0.2773, 0.9727], ["S", "4b", 0.25, 0.0701, 0.8145], ["S", "4b", 0.25, 0.4396, 0.7381], ["S", "8c", 0.0547, 0.2741, 0.165]], "relaxed_in": "r²SCAN+rVV10", "starting_structure": "a measured one from the Crystallography Open Database"}, "ground_state": {"method": "r²SCAN+rVV10", "program": "our DFT code", "energy_above_hull_meV_per_atom": 20, "magnetic_order": "none"}, "notes_on_the_results": {"notes": ["Part of Sn 5p lies far down, among the s bands, which pull its lower mark down to −11.4 eV, and can pull its centre too, which comes out at −5.28 eV, so neither is given as a value."]}, "run_times": {"this_property": ["Our DFT code, r²SCAN+rVV10 single point with density of states, 2 runs (14 atoms, 75 k-points, 600-point k-mesh for the density of states): 37 to 38 s each on 16 vCPUs (AMD EPYC).", "Of these, the runs added for the analysis of the shells (methods run: r²SCAN+rVV10) used 9.9 vCPU-minutes.", "Of these, the runs added for the analysis of the band edges (methods run: r²SCAN+rVV10) used 10 vCPU-minutes.", "A calculation may also rest on runs that weren't added for it."]}}